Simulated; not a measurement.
{"formula": "MgCdGe2As4", "space_group": "I-4", "property": "point defect", "of": {"defect": "Cd on Mg's site"}, "method": {"name": "HSE06 supercell at one k-point, with the atoms held where r²SCAN+rVV10 left them after a search in PBEsol, and corrected for its size", "program": "VASP 6.6.1, with our DFT code for the band gap and the permittivities, and pydefect 0.10.1 for the correction", "known_error": "This sort of defect wasn't checked systematically, but donors' levels deeper than 0.1 eV were 0.3 eV from measured ones on average, and anion vacancies' 0.5 eV."}, "notes": ["Charges from +2 to −2 were calculated, in a supercell of 48 atoms whose images lie 10.9 Å apart. There, at one mean-value k-point, away from Γ, VASP relaxed 16 defect structures with PBEsol, and then, with r²SCAN+rVV10, the best at each charge that the defect held. A relaxation stops, often at its first step in the second functional, once it is predicted to gain under 4 meV more in the first or 8 meV in the second, and that gain is counted. One that runs out of steps may have up to 50 meV left. The size correction (after Kumagai and Oba) uses a static permittivity of 13.7 to 13.9 by axis.", "VASP then ran HSE06 on one of the defect's structures and on the perfect cell, with the atoms held. Those are the states that were stable in r²SCAN or might become so, and the hybrid hasn't tested any other charge. The valence-band top is the perfect cell's highest level, moved by r²SCAN's step from its k-point to the true top, and the gap of 1.1 eV is HSE06's by our DFT code.", "An electron that might trap itself beside it wasn't sought. Only the nearest neighbours are listed, so longer bonds may be left out."], "caution": "The crystal's structure or ground state is in some doubt; see the notes after the results.", "values": {"host_band_gap_eV": 1.11, "stable_charges": [0], "transition_levels": []}, "structure": {"cell": {"a": 5.949, "c": 11.142}, "sites": [["Mg", "2a", 0, 0, 0], ["Cd", "2c", 0, 0.5, 0.25], ["Ge", "2b", 0, 0, 0.5], ["Ge", "2d", 0, 0.5, 0.75], ["As", "8g", 0.2232, 0.2532, 0.6232]], "relaxed_in": "r²SCAN+rVV10", "starting_structure": "a calculated one from the Open Quantum Materials Database"}, "ground_state": {"method": "r²SCAN+rVV10", "program": "our DFT code", "energy_above_hull_meV_per_atom": 6, "magnetic_order": "none"}, "notes_on_the_results": {"notes": ["The defect is neutral at every Fermi level, with no level found in the gap. No positive state was found to be stable in the gap. No negative state was found to be stable in the gap.", "Counting from the valence-band top, the study from r²SCAN+rVV10's energies, in the same gap, has no level in the gap.", "At a charge of 0, it has 4 As at 2.64 Å, where Mg had 4 As at 2.60 Å.", "The remaining notes are on the crystal's structure and ground state.", "At its size, the gap in r²SCAN+rVV10 is typically 20 to 40% too narrow, by our tests, and can be under half the real one."]}, "run_times": {"this_property": ["Our DFT code, r²SCAN single point, 2 runs (8 atoms): 10 s (4×4×4 k-mesh) and 13 s (200 k-points) on 4 vCPUs.", "Our DFT code, r²SCAN single point with band energies, 3 runs (8 atoms): from 9 s (128 k-points, bands at 3 k-points) to 23 s (128 k-points, bands at 97 k-points) on 4 vCPUs, summing to 45 s.", "Our DFT code, HSE06 single point with band energies (8 atoms, 75 k-points, bands at 2 k-points): 60 s on 16 vCPUs (AMD EPYC).", "Our DFT code, r²SCAN DFPT Γ-point phonons, permittivity and Born charges with their ground state (8 atoms, 200 k-points, further k-points of its own for the field's response): 2.7 min on 16 vCPUs (AMD EPYC).", "pydefect, finite-size charge corrections, 15 runs: 2 to 3 s each on 4 vCPUs, summing to 34 s.", "Its runs, timed or not, include those on the perfect crystal, and the semilocal search for the defect's structures."]}}